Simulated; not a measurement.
{"formula": "K2EuSiSe5", "space_group": "P2_1/c", "property": "relaxed structure and ground state", "method": {"name": "r²SCAN+D4", "program": "dft", "in_general": "The crystal is relaxed with density functional theory in a plane-wave PAW code, using r²SCAN+D4, with spin. That is r²SCAN, a meta-GGA functional, with the D4 correction for dispersion forces. DFT starts from a learned potential's guess (PET-MAD or PET-OMat) where that lies near the starting structure, and from the starting structure too where the guess goes far. A few collinear magnetic orders are tried wherever a moment survives, and the relaxation keeps the starting symmetry unless such an order lowers it. All this is at 0 K, for perfectly ordered crystals, without zero-point energy, spin–orbit coupling or a Hubbard U. D4 adds an attraction between pairs of atoms, whose strength goes by their elements, their numbers of neighbours and their estimated charges, and a term for triples. For many elements the pairs' strength can change abruptly with the number of neighbours, which put steps of up to 40 meV per atom in the energies of their measured crystals as we scaled the cells. Such steps turned up with Be, Na, Mg, K, Ca, Cr, Mn, Fe, Co, Ni, Rb, Sr, Tc, Ru, Pd, In, Sn, Cs, Ba, Eu, Re, Os, Tl and Pb, though seldom with some of them. Smaller ones, of up to about 7 meV per atom, also turned up with some of the other elements, most often Mo and W.", "caveats": ["r²SCAN can make the volume of a compound of divalent Eu 5% too small. It also binds trivalent Eu too weakly, by about 0.6 eV for each Eu atom beyond its usual error, in our test against measurement."]}, "notes": ["r²SCAN can make the volume of a compound of divalent Eu 5% too small. It also binds trivalent Eu too weakly, by about 0.6 eV for each Eu atom beyond its usual error, in our test against measurement.", "The dispersion term of r²SCAN+D4 can change abruptly with an atom's number of neighbours. As we scaled measured crystals' cells, this put steps of up to 12 meV per atom in the energies of some with K, and of up to 4 meV per atom in the energies of some with Eu. We didn't check this crystal or its elements' references for such a step. One could make its cell and energy wrong."], "caution": "Some of these results are doubtful; see the notes after them.", "values": {"volume_Å3_per_atom": 28.13, "density_g_per_cm3": 4.28, "formation_energy_eV_per_atom": -1.272, "band_gap_eV": 0.45, "least_direct_gap_eV": 0.45, "magnetic_order": "ferromagnetic", "net_spin_moment_μB_per_formula_unit": 7.0, "largest_atomic_spin_moment_μB": 6.85}, "structure": {"cell": {"a": 11.646, "b": 9.817, "c": 8.859, "beta": 91.29}, "sites": [["K", "4e", 0.054, 0.1982, 0.0379], ["K", "4e", 0.1967, 0.5548, 0.8694], ["Eu", "4e", 0.4852, 0.2303, 0.1019], ["Si", "4e", 0.2528, 0.0206, 0.7923], ["Se", "4e", 0.0744, 0.5128, 0.1949], ["Se", "4e", 0.2465, 0.6284, 0.4953], ["Se", "4e", 0.2869, 0.24, 0.8546], ["Se", "4e", 0.3995, 0.5383, 0.1386], ["Se", "4e", 0.4141, 0.5637, 0.6636]], "relaxed_in": "r²SCAN+D4", "starting_structure": "a measured one from the Crystallography Open Database", "before_relaxation": {"space_group": "P2_1/c", "cell": {"a": 11.669, "b": 9.844, "c": 8.917, "beta": 91.58}, "sites": [["K", "4e", 0.0602, 0.1973, 0.0443], ["K", "4e", 0.1959, 0.5581, 0.8718], ["Eu", "4e", 0.4838, 0.2337, 0.1029], ["Si", "4e", 0.2526, 0.0218, 0.7879], ["Se", "4e", 0.0742, 0.5159, 0.1947], ["Se", "4e", 0.2427, 0.622, 0.4944], ["Se", "4e", 0.2855, 0.2404, 0.8495], ["Se", "4e", 0.3977, 0.5405, 0.139], ["Se", "4e", 0.4063, 0.5638, 0.6556]]}}, "measured": ["Measured at 171 K: a = 11.669 Å, b = 9.844 Å, c = 8.917 Å and β = 91.58° (Evenson and Dorhout, Inorganic Chemistry, 2001; COD 4319632). The relaxed volume is 1.1% smaller. In the measured cell, the relaxed fractional coordinates put every atom within 0.12 Å of its measured place. One Se atom's nearest Se in the measured crystal lies at 2.43 Å, and in the relaxed one those two lie 2.51 Å apart. Either the calculation or the measurement may be at fault, since published coordinates are often much less sure than the cell."], "notes_on_the_results": {"notes": ["Relaxed K₂EuSiSe₅: space group P2_1/c, 36 atoms in the primitive cell, 28.13 Å³ per atom, 4.28 g/cm³", "Neighbours: K1 has 8 Se at 3.22 to 3.93 Å, 1 Si at 3.65 Å and 1 K at 3.90 Å. K2 has 7 Se at 3.15 to 3.45 Å. Eu has 9 Se at 3.06 to 3.41 Å. Si has 4 Se (2 at 2.26, 1 at 2.28 and 1 at 2.32 Å) [SiSe₄ tetrahedron, angles 99 to 115°]. Se1 has 1 Si at 2.26 Å and 6 K at 3.26 to 3.80 Å. Se2 has 1 Si at 2.32 Å, 1 Se at 2.51 Å (Si–Se–Se 105°), 4 K at 3.35 to 3.93 Å and 1 Eu at 3.41 Å. Se3 has 1 Si at 2.26 Å, 2 Eu at 3.15 and 3.27 Å and 3 K (1 at 3.22, 1 at 3.27 and 1 at 3.91 Å). Se4 has 1 Si at 2.28 Å, 1 Se at 2.94 Å, 3 Eu (1 at 3.20, 1 at 3.24 and 1 at 3.41 Å) and 1 K at 3.32 Å. Se5 has 2 Se at 2.51 and 2.94 Å, 3 Eu (1 at 3.06, 1 at 3.11 and 1 at 3.12 Å) and 1 K at 3.15 Å.", "DFT ends in this structure both from the starting structure and from a learned potential's guess.", "Formation energy: −1.272 eV per atom, from bcc K (space group Im-3m), distorted bcc Eu (space group Cmme, antiferromagnetic in r²SCAN+D4), Si (space group Fd-3m) and trigonal Se (space group P3_121).", "Magnetism: undecided, since the lowest states are too close to rank with confidence. One has opposed spins and no net moment, and the results here are for another, which is ferromagnetic, with a net moment of 7.00 μB per formula unit (μ₀M = 0.322 T). The moments within atomic spheres, whose radii are about 0.4 of each atom's shortest bond and so grow with it, are Eu 6.85 μB.", "This is the lowest state found from 13 collinear starts. On the structure relaxed from parallel spins, rougher runs with fewer k-points give the states these energies in meV per Eu, by the share of Eu–Eu pairs that are opposed: parallel, 0; none at 4.45 Å, none at 4.88 Å and all at 11.65 Å, 0.0; none at 4.45 Å, all at 4.88 Å and none at 11.65 Å, +0.3; none at 4.45 Å, all at 4.88 Å and all at 11.65 Å, +0.3; all at 4.45 Å, none at 4.88 Å and none at 11.65 Å, +0.8. With the full k-points, and relaxed only where that promised a gain, the best other state lies within 0.1 meV per Eu of it. The list leaves out further states, from +0.4 up.", "Band gap (r²SCAN+D4): 0.45 eV, direct, at a point near k = (0.3, 0, 0.25). Both edges belong to the majority spin. The valence bands are as high at the zone-boundary point k = (0.5, 0.5, −0.5), to within 0.01 eV. But r²SCAN puts europium's filled 4f states too high, so the real gap may be much wider. Here k is in the reciprocal axes of the conventional cell."], "on_the_method": {"caveats": ["The valence bands are as high at the zone-boundary point k = (0.5, 0.5, −0.5), to within 0.01 eV. But r²SCAN puts europium's filled 4f states too high, so the real gap may be much wider."]}}, "run_times": {"this_calculation": ["The learned potential PET-OMat, first guess at the structure, which DFT may not use (36 atoms): 8 s on 4 vCPUs (Intel Xeon).", "r²SCAN+D4 single point, 24 runs (spin-polarised): from 14 s (36 atoms, 12 k-points, light settings) to 4.5 min (36 atoms, 64 k-points) on 16 vCPUs, summing to 24 min.", "r²SCAN+D4 relaxation, 2 runs (36 atoms, spin-polarised): 54 s (12 k-points, 6 steps) and 2.2 min (24 k-points, 8 steps) on 16 vCPUs (AMD EPYC).", "r²SCAN+D4 single point with band energies, 3 runs (36 atoms, 48 k-points, spin-polarised): from 2.6 min (bands at 47 k-points) to 4.2 min (bands at 20 k-points) on 16 vCPUs (Intel Xeon), summing to 10 min.", "Together these used 9.9 vCPU-hours."]}}